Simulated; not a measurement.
{"series": "Exchange of hydroxide, oxide or water for C₆H₆O₂, to give Ge(IV) with 1 × catecholate, at a net charge of q", "what_changes": "the net charge q, by protons", "about": "These values are gathered from the members' own records, and the series may have further members that aren't given here. A pair of members is compared in the methods that have both. The methods disagree on it if two put it in opposite orders, each by more than any stated margin, and it's otherwise too close to tell if one is within that margin. Signs are counted likewise. A percentage is null where the mean size is within the margin. Agreement between methods doesn't show that they're right.", "quantities": [{"quantity": "log₁₀ K of exchange, with 12 outer waters", "methods_and_checks": ["Single points in def2-TZVPD and SMD water, with any CCSD(T) in a local approximation (DLPNO) and near its basis limit, on B3LYP-D4's structures and vibrations of the lowest forms that a learned potential proposed, at 25 °C. Any CCSD(T) has ωB97M-V's outer waters. All methods share their arrangements, which scatter by about 6 kJ/mol a solute, so small differences between members may be chance. We found too few measured constants of this sort to check it. As a rough guide, this is the check of our binding constants. Against 553 binding constants that were measured, or follow from measured constants, ωB97M-V's values with 12 outer waters were 2.5 powers of ten off on average (50% of their mean size), with a mean error of +1.8."], "members": [{"member": "q = 0", "note": "[Ge(OH)₄] + C₆H₆O₂ ⇌ [Ge(C₆H₄O₂)(OH)₂(H₂O)] + H₂O.", "ωB97M-V": 0.0, "PBE0-D3(BJ)": 0.4, "r²SCAN-D4": 0.7, "CCSD(T)": -0.8}, {"member": "q = −1", "note": "[Ge(OH)₅]⁻ + C₆H₆O₂ ⇌ [Ge(C₆H₄O₂)(OH)₃]⁻ + 2 H₂O.", "ωB97M-V": 6.0, "PBE0-D3(BJ)": 7.6, "r²SCAN-D4": 6.3, "CCSD(T)": 7.0}, {"member": "q = −2", "note": "[Ge(OH)₆]²⁻ + C₆H₆O₂ ⇌ [Ge(C₆H₄O₂)(OH)₄]²⁻ + 2 H₂O.", "ωB97M-V": 9.9, "PBE0-D3(BJ)": 11.3, "r²SCAN-D4": 10.1, "CCSD(T)": 11.5}], "agreement": {"margin": 0.5, "all methods": {"on_each_member's_sign": {"agree": 2, "disagree": 1}, "on_each_pair's_order": {"agree": 3, "disagree": 0}}, "PBE0-D3(BJ) against ωB97M-V": {"on_each_member's_sign": {"agree": 2, "disagree": 0, "too_close_to_tell": 1}, "on_each_pair's_order": {"agree": 3, "disagree": 0}, "mean_difference": 1.13, "mean_absolute_difference_as_percent_of_the_mean_size": 21.4, "mean_absolute_difference_in_changes_between_members_as_percent_of_their_mean_size": 12.1}, "r²SCAN-D4 against ωB97M-V": {"on_each_member's_sign": {"agree": 2, "disagree": 0, "too_close_to_tell": 1}, "on_each_pair's_order": {"agree": 3, "disagree": 0}, "mean_difference": 0.4, "mean_absolute_difference_as_percent_of_the_mean_size": 7.5, "mean_absolute_difference_in_changes_between_members_as_percent_of_their_mean_size": 5.1}, "CCSD(T) against ωB97M-V": {"on_each_member's_sign": {"agree": 2, "disagree": 0, "too_close_to_tell": 1}, "on_each_pair's_order": {"agree": 3, "disagree": 0}, "mean_difference": 0.6, "mean_absolute_difference_as_percent_of_the_mean_size": 21.4, "mean_absolute_difference_in_changes_between_members_as_percent_of_their_mean_size": 24.2}}}, {"quantity": "log₁₀ K of exchange, with no outer waters", "methods_and_checks": ["Single points in def2-TZVPD and SMD water, with any CCSD(T) in a local approximation (DLPNO) and near its basis limit, on B3LYP-D4's structures and vibrations of the lowest forms that a learned potential proposed, at 25 °C. Each species' form was chosen by ωB97M-V, allowing for outer waters, and so needn't be its lowest without them, or in another method. We found too few measured constants of this sort to check it. As a rough guide, this is the check of our binding constants. Against 553 binding constants that were measured, or follow from measured constants, ωB97M-V's values with no outer waters were 9.3 powers of ten off on average (185% of their mean size), with a mean error of +9.3."], "members": [{"member": "q = 0", "note": "[Ge(OH)₄] + C₆H₆O₂ ⇌ [Ge(C₆H₄O₂)(OH)₂(H₂O)] + H₂O.", "ωB97M-V": -1.8, "PBE0-D3(BJ)": -2.4, "r²SCAN-D4": -1.4, "LC-ωPBE-D3(BJ)": -2.3, "CCSD(T)": -2.7}, {"member": "q = −1", "note": "[Ge(OH)₅]⁻ + C₆H₆O₂ ⇌ [Ge(C₆H₄O₂)(OH)₃]⁻ + 2 H₂O.", "ωB97M-V": 8.5, "PBE0-D3(BJ)": 9.0, "r²SCAN-D4": 8.7, "LC-ωPBE-D3(BJ)": 9.2, "CCSD(T)": 9.5}, {"member": "q = −2", "note": "[Ge(OH)₆]²⁻ + C₆H₆O₂ ⇌ [Ge(C₆H₄O₂)(OH)₄]²⁻ + 2 H₂O.", "ωB97M-V": 13.1, "PBE0-D3(BJ)": 13.7, "r²SCAN-D4": 13.8, "LC-ωPBE-D3(BJ)": 13.7, "CCSD(T)": 14.7}], "agreement": {"margin": 0.5, "all methods": {"on_each_member's_sign": {"agree": 3, "disagree": 0}, "on_each_pair's_order": {"agree": 3, "disagree": 0}}, "PBE0-D3(BJ) against ωB97M-V": {"on_each_member's_sign": {"agree": 3, "disagree": 0}, "on_each_pair's_order": {"agree": 3, "disagree": 0}, "mean_difference": 0.167, "mean_absolute_difference_as_percent_of_the_mean_size": 7.3, "mean_absolute_difference_in_changes_between_members_as_percent_of_their_mean_size": 8.1}, "r²SCAN-D4 against ωB97M-V": {"on_each_member's_sign": {"agree": 3, "disagree": 0}, "on_each_pair's_order": {"agree": 3, "disagree": 0}, "mean_difference": 0.433, "mean_absolute_difference_as_percent_of_the_mean_size": 5.6, "mean_absolute_difference_in_changes_between_members_as_percent_of_their_mean_size": 3.4}, "LC-ωPBE-D3(BJ) against ωB97M-V": {"on_each_member's_sign": {"agree": 3, "disagree": 0}, "on_each_pair's_order": {"agree": 3, "disagree": 0}, "mean_difference": 0.267, "mean_absolute_difference_as_percent_of_the_mean_size": 7.7, "mean_absolute_difference_in_changes_between_members_as_percent_of_their_mean_size": 8.1}, "CCSD(T) against ωB97M-V": {"on_each_member's_sign": {"agree": 3, "disagree": 0}, "on_each_pair's_order": {"agree": 3, "disagree": 0}, "mean_difference": 0.567, "mean_absolute_difference_as_percent_of_the_mean_size": 15.0, "mean_absolute_difference_in_changes_between_members_as_percent_of_their_mean_size": 16.8}}}, {"quantity": "the product's shortest bond from the centre to that ligand, in Å", "methods_and_checks": ["B3LYP-D4 in C-PCM water, with no outer waters. Each species' form was chosen by ωB97M-V, allowing for outer waters, and so needn't be its lowest without them, or in another method."], "members": [{"member": "q = 0", "note": "In [Ge(C₆H₄O₂)(OH)₂(H₂O)].", "B3LYP-D4": 1.832}, {"member": "q = −1", "note": "In [Ge(C₆H₄O₂)(OH)₃]⁻.", "B3LYP-D4": 1.87}, {"member": "q = −2", "note": "In [Ge(C₆H₄O₂)(OH)₄]²⁻.", "B3LYP-D4": 1.967}]}]}